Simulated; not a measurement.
{"molecule": "[AlMe2Cl]2", "what": "The cross section and rate for the ionisation of chlorodimethylaluminium dimer by electrons, with its polarisability, in the gas", "formula": "C4H12Al2Cl2", "ligands": {"Me": "methyl"}, "about": "Each species is calculated as one molecule in vacuum, in its lowest form found. Molecules are chosen to fill series, and some have never been made.", "series": ["The ions of the dimer of AlMe2X, in the gas", "The ions of the dimer of AlMe₃₋ₙClₙ, in the gas"], "method": {"structure": "The lowest form found of the neutral, a singlet, from starts that the learned potential OrbMol-v2 proposed. It was relaxed in ωB97X-D3(BJ), in PySCF.", "cross_section": "The binary-encounter-Bethe (BEB) model of Kim and Rudd (Phys. Rev. A 50, 3954), a formula with no fitted constant, on the binding and kinetic energies of Hartree–Fock orbitals from PySCF 2.15.1. Those are in def2-TZVP. The level with the largest share (82%) of the orbital that ωB97X-D3(BJ)'s ion lacks is moved to ωB97M-V's vertical ionisation energy, as is any that lies above that, and the others keep Hartree–Fock's energies, which are often too deep. The rates depend strongly on those levels, so they're rougher than the peak. It's the total over all the ions that a collision gives, but leaves out excitation followed by autoionisation. Orbitals of like energies are listed together. Atoms beyond Ne have that basis uncontracted, and SBKJC core potentials, after Huo and Kim (Chem. Phys. Lett. 319, 576). Ionisation from those cores is left out.", "on_G₀W₀'s_levels": "The same sum, on ωB97X-D3(BJ)'s orbitals in that basis, with their binding energies from PySCF's G₀W₀ (density-fitted, by analytic continuation), and with no level moved. Each estimates a band of the photoelectron spectrum, without spin–orbit coupling, though beyond about 20 eV a real band often breaks up into satellites. Levels that DFT puts deeper than 40 eV only keep DFT's energies, and are marked so. A level's make-up is Löwdin's, in the free atoms' orbitals.", "dipole_and_polarisability": "ωB97M-V without its VV10 term, in PySCF, with all electrons in x2c-TZVPPall and diffuse functions. The polarisability is the electronic part alone, from the dipole in small static fields."}, "checks_against_measurements": ["On 13 measured peak cross sections of main-group molecules (etchants, CO2 and halides of Si, Ga, Ge and Sn), BEB on Hartree–Fock's levels is off by a mean of 1.54 Å² (20.6%), and it misses the limits that were set beforehand (20% in values, 50% in their differences, and 85% of those with the right sign). Its mean signed error is -9.8%, and its largest is 3.71 Å². Its differences between related molecules are 38% off, and 10 of the 11 that are clearly not zero have the right sign. On those 13, BEB on G₀W₀'s levels is off by 22.7%, and misses the limits too. On 7 more (alcohols, oxides of nitrogen and C2H2), which are too few to judge, the two are off by 12.5% and 20.6%, or 16.1% and 19.5% with a rough value for SiMe4.", "The rates, and the cross sections away from the peak, aren't checked.", "On 240 measured photoelectron bands up to 20 eV, of 50 small closed-shell molecules with no metal (matched in order), G₀W₀ is off by a mean of 0.24 eV (1.6%) and at most 1.0 eV, which passes the limit of 3% that was set beforehand. On 58 measured first bands of closed shells, many with heavy atoms, G₀W₀ is off by a mean of 0.15 eV (1.3%) and at most 0.5 eV, which passes the limit of 3% that was set beforehand. Radicals' aren't checked.", "On 16 measured polarisabilities (of hydrides, halides, three metallocenes and OsO4), ωB97M-V is off by a mean of 0.31 Å³ (3.6%), which passes the limit of 6% that was set beforehand, as do its trends. It had no case like this one, so this counts as unchecked."], "vertical_ionisation_energy_eV": {"ωB97M-V": 9.8, "PBE0-D3(BJ)": 9.17, "r²SCAN-D4": 8.81, "B2GP-PLYP-D3(BJ)": 9.53, "CCSD(T)": 9.9}, "Hartree–Fock_orbitals_[binding_eV,kinetic_eV,electrons]": [[10.7, 28.3, 2, "moved to the ionisation energy"], [11.1, 27.0, 2], [11.9, 25.9, 2], [12.6, 23.4, 2], [13.2, 24.1, 2], [13.6, 24.3, 4], [14.1, 25.2, 2], [14.6, 24.7, 10], [14.9, 23.0, 4], [15.3, 21.2, 2], [16.4, 18.6, 4], [24.9, 31.8, 8], [30.0, 14.8, 2], [30.6, 13.3, 2], [304.5, 435.9, 8]], "BEB_cross_section_Å²": {"10 eV": 0.0284, "12 eV": 0.45, "15 eV": 2.26, "20 eV": 8.05, "30 eV": 15.8, "50 eV": 21.9, "70 eV": 22.9, "100 eV": 22.0, "200 eV": 17.0, "500 eV": 9.75, "1000 eV": 5.85}, "its_peak": {"eV": 70, "Å²": 22.9}, "BEB_rate_coefficient_for_Maxwellian_electrons_m³_per_s": {"kT = 2 eV": {"value": 3.7e-16, "with_the_methods'_highest_and_lowest_ionisation_energies": [3.6e-16, 5.1e-16]}, "kT = 3 eV": {"value": 3.6e-15, "with_the_methods'_highest_and_lowest_ionisation_energies": [3.6e-15, 4.2e-15]}, "kT = 5 eV": {"value": 2.7e-14, "with_the_methods'_highest_and_lowest_ionisation_energies": [2.7e-14, 2.9e-14]}, "kT = 10 eV": {"value": 1.5e-13, "with_the_methods'_highest_and_lowest_ionisation_energies": [1.5e-13, 1.6e-13]}}, "on_G₀W₀'s_levels": {"G₀W₀_levels_[binding_eV,kinetic_eV,electrons,make-up]": [[10.1, 29.1, 2, "70% C 2p"], [10.4, 27.7, 2, "76% C 2p"], [11.2, 26.4, 2, "52% C 2p, 31% Cl 3p"], [11.9, 23.7, 2, "62% C 2p"], [12.4, 24.4, 2, "91% Cl 3p"], [12.8, 24.7, 4, "75% Cl 3p"], [13.3, 25.8, 2, "40% Cl 3p, 32% C 2p"], [13.8, 25.3, 8, "58% C 2p, 36% H 1s"], [14.0, 23.6, 6, "53% C 2p, 32% H 1s"], [14.4, 21.1, 2, "47% Cl 3p, 27% C 2p"], [15.3, 18.4, 4, "63% Cl 3p"], [21.9, 32.5, 8, "51% C 2s, 38% H 1s"], [25.3, 14.9, 2, "87% Cl 3s"], [25.8, 13.2, 2, "78% Cl 3s"], [278.7, 435.5, 8, "99% C 1s", "DFT's"]], "BEB_cross_section_Å²": {"12 eV": 0.587, "15 eV": 3.33, "20 eV": 9.84, "30 eV": 18.4, "50 eV": 24.7, "70 eV": 25.5, "100 eV": 24.3, "200 eV": 18.6, "500 eV": 10.6, "1000 eV": 6.32}, "its_peak": {"eV": 67, "Å²": 25.6}, "BEB_rate_coefficient_for_Maxwellian_electrons_m³_per_s": {"kT = 2 eV": 4.9e-16, "kT = 3 eV": 4.7e-15, "kT = 5 eV": 3.3e-14, "kT = 10 eV": 1.8e-13}, "agreement": "Its first level, at 10.07 eV, is 3% above ωB97M-V's vertical ionisation energy. Its peak is 11% above that on Hartree–Fock's levels, and its rate at kT = 3 eV is 28% above theirs."}, "in_ωB97M-V": {"dipole_moment_D": 0.0, "mean_polarisability_Å³": 18.9}, "atoms_in_ωB97X-D3(BJ)_Å": "Al 0.000 0.000 0.000; C 1.471 -0.731 1.031; H 1.126 -1.518 1.722; H 2.241 -1.175 0.378; H 1.962 0.047 1.640; C -1.598 0.890 0.645; H -2.188 0.230 1.304; H -2.253 1.198 -0.186; H -1.350 1.795 1.225; Cl 0.894 1.303 -1.673; Al 0.055 -0.201 -3.200; C 1.559 -1.053 -4.080; H 2.074 -0.356 -4.762; H 2.302 -1.415 -3.351; H 1.235 -1.920 -4.681; C -1.519 0.597 -4.005; H -1.249 1.426 -4.681; H -2.203 1.001 -3.241; H -2.084 -0.140 -4.600; Cl -0.660 -1.599 -1.518", "run_times": ["ωB97X-D3(BJ) relaxations of a neutral species, with its vibrations, and its single points in four functionals and with spin–orbit coupling, and its ions at that structure, its Hartree–Fock orbitals and its dipole in small fields, in PySCF (20 atoms): 1,060 s on 8 vCPUs (AMD EPYC).", "ωB97X-D3(BJ) single points of a neutral and its cation, with the neutral's Hartree–Fock orbitals and G0W0 levels, in PySCF (20 atoms): 208 s on 8 vCPUs (Intel Xeon)."]}